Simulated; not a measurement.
{"formula": "Ni3Pt", "space_group": "Pm-3m", "property": "Raman spectrum", "method": {"name": "harmonic modes at Γ, from force constants by displacements in r²SCAN", "program": "The DFT code, with our own scripts for the modes and their symmetries", "known_error": "In our tests on 8 metals, half of 23 measured Raman lines were met within 2.1%, but three were 13 to 15% off."}, "notes": ["Scattering by magnons is left out.", "The k-points can move a metal's low modes far: in our tests a denser mesh raised one by half in one metal, and made a large imaginary one real in another.", "The values leave out spin–orbit coupling.", "The remaining notes are on the crystal's structure and ground state.", "r²SCAN can give a metal moments that are too large, or that the real one lacks, and can choose the wrong order."], "caution": "Some of these results are doubtful; see the notes after them.", "structure": {"cell": {"a": 3.623}, "sites": [["Ni", "3c", 0, 0.5, 0.5], ["Pt", "1a", 0, 0, 0]], "relaxed_in": "r²SCAN", "starting_structure": "a calculated one from the Materials Project"}, "values": {"lines_allowed_by_symmetry": 0, "strongest_line_cm-1": null, "strongest_line_percent_of_area": null, "strongest_line_efficiency_1e-9_per_cm_per_sr": 0, "total_efficiency_1e-9_per_cm_per_sr": 0, "lines": [], "optical_modes_by_where_symmetry_allows_them": {"infrared": "2T1u", "neither Raman nor infrared": "T2u"}}, "ground_state": {"method": "r²SCAN", "program": "dft", "energy_above_hull_meV_per_atom": 0, "magnetic_order": "ferromagnetic"}, "notes_on_the_results": {"notes": ["There is no first-order Raman line. Weaker scattering by pairs of phonons isn't calculated.", "Its harmonic spectrum, by frozen waves, has a mode of 119i cm⁻¹ at M, so the crystal may distort at 0 K, and all of this is for the undistorted structure. r²SCAN can invent an imaginary mode in a magnetic metal: in our test it gave a stable ferromagnet (hcp Co) a large one, in two programs."]}, "run_times": {"this_property": ["r²SCAN finite-difference Γ-point phonons with their ground state (4 atoms, 4,394 k-points, spin-polarised): 72 s on 16 vCPUs (AMD EPYC)."]}}